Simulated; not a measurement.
{"material": "Mg₃La on 6H-SiC(0001)", "family": "contacts to silicon carbide", "design": {"semiconductor": "6H-SiC", "face": "(0001)", "contact": "Mg3La"}, "name": "Mg₃La on 6H-SiC(0001)", "semiconductor": "6H-SiC", "semiconductor_face": "(0001)", "contact": "Mg3La", "contact_structure": "relaxed from COD 1539226", "contact_space_group": "Fm-3m", "spin": "none, so any magnetic order is left out", "terminating_element": null, "segregated_element": null, "method": "Periodic cells of alternating semiconductor and contact, each with two interfaces and its own orientation of the contact, which takes the strain. The learned potential PET-MAD chose each cell's endings and arrangement. Our DFT code then relaxed all but the semiconductor's middle in r²SCAN (PAW, 480 eV). A barrier joins r²SCAN's Fermi level to the bulk's HSE06 band edges through the electrostatic potential in that middle, with spin–orbit coupling in the valence edge. It is the named face's, and the interface energy is the mean of that face's and the opposite one's. The interface energy is against the bulk semiconductor and the strained contact, whose strain energy is the learned potential's, at the chemical potentials given, which are in the middle of any range that is left free, and against the pure element for any added atoms. That with no reservoir has each cell at the potentials that favour it least, of those that the two crystals allow. A relaxation has settled once its forces are under 0.12 eV/Å and the next step promises under 0.03 eV, or once they are under 0.35 eV/Å and two steps have gained under 0.03 eV.", "check_against_measurements": {"summary": "This method failed its comparison with measurements on such contacts. Against 8 published barriers of cleanly laid or reacted contacts on bare 6H-SiC, it was 0.39 eV off (root mean square), and 0.18 eV too high on average. Seven more, on oxygen-covered 3C-SiC, were 0.71 eV too low. Over all 15, the difference between two contacts was 0.51 eV off, which is worse than the 0.41 eV of predicting none, and had the right sign in only 12 of 23 pairs that differ by 0.2 eV or more. Most compounds, and interface energies, are unchecked. The calculated gaps are 0.11 to 0.14 eV under the measured ones in Hara's thesis (Kyoto University). So these values are this method's, and aren't known to be a real contact's.", "properties": {}}, "notes": ["with one cell, the barrier is that of the arrangement found, and another search could give a different one", "on this polar face the barrier is rough, as the potential's slope in the semiconductor's middle is followed in a straight line to the face", "every interface is clean and at 0 K; the search lets the outer 3 to 4 Å of each crystal mix, which for a reactive metal can take up most or all of the contact, as that may be only 11 Å thick", "the search is short and can miss the lowest arrangement, and the barriers have no image lowering or band bending", "the k-mesh is shifted to leave out the zone's centre, so states at a band's very edge aren't sampled; a negative barrier means that the Fermi level lies in the band, and its size is rough", "VASP supplied the band edges' small steps from the k-mesh to the true extrema, and the spin–orbit shift", "the search could add or remove outer atoms, so the element that meets the contact needn't be the one that usually ends this face"], "electron_barrier_eV": 0.9, "hole_barrier_eV": 2.0, "hse06_band_gap_eV": 2.91, "interface_energy_J_per_m2": 1.08, "interface_energy_with_no_reservoir_J_per_m2": 1.11, "values_are": "means over the cells", "cells_without_a_result": 0, "barrier_standard_error_eV": 0.27, "barrier_standard_error_is": "from the 0.27 eV by which such a contact's cells usually scatter", "chemical_potentials_against_the_elements_eV": {"Si": -0.36, "C": -0.36, "Mg": -0.1, "La": -0.31}, "cells": [{"contact_face": "(111)", "contact_strains_percent": [0.5, 0.5], "area_angstrom2": 24.6, "formula": "C27La4Mg13Si27", "electron_barrier_eV": 0.9, "hole_barrier_eV": 2.0, "interface_energy_J_per_m2": 1.08, "rough_electron_barrier_at_the_opposite_face_eV": 0.85, "k_mesh": [6, 6, 1], "largest_force_eV_per_angstrom": 0.089, "relaxation_settled": true, "thickest_mixed_layer_angstrom": 0.0, "contact_atoms": 17, "contact_atoms_over_3.6_angstrom_from_the_semiconductors": 11, "structure_from_the_learned_potential": {"lattice_angstrom": [[0.0, 5.329, 0.0], [-4.615, -2.664, 0.0], [-1.533, -2.661, 40.135]], "species": ["Mg", "Mg", "La", "Mg", "Mg", "C", "C", "C", "Si", "Si", "Si", "C", "C", "C", "Si", "Si", "Si", "C", "C", "C", "Si", "Si", "Si", "C", "C", "C", "Si", "Si", "Si", "C", "C", "C", "Si", "Si", "Si", "C", "C", "C", "Si", "Si", "Si", "C", "C", "C", "Si", "Si", "Si", "C", "C", "C", "Si", "Si", "Si", "C", "C", "C", "Si", "Si", "Si", "Mg", "Mg", "La", "Mg", "Mg", "Mg", "La", "Mg", "Mg", "Mg", "La", "Mg"], "cartesian_positions_angstrom": [[-1.535, 2.661, -15.329], [-3.076, 0.001, -14.577], [-4.615, 2.663, -12.964], [-1.538, 2.664, -11.967], [-3.077, -0.001, -11.791], [-0.005, 3.546, -10.422], [-3.072, 3.551, -10.422], [-1.542, 0.892, -10.42], [-1.51, 4.446, -9.75], [-3.098, 1.798, -9.751], [-0.01, 1.746, -9.75], [-1.536, 4.442, -7.873], [-0.001, 1.771, -7.873], [-3.081, 1.777, -7.873], [-3.078, -0.001, -7.237], [-1.539, 2.663, -7.236], [-0.001, -0.001, -7.225], [-3.078, -0.0, -5.349], [-0.001, -0.0, -5.341], [-1.54, 2.664, -5.348], [-0.001, 1.777, -4.717], [-1.54, 4.44, -4.717], [-3.077, 1.775, -4.717], [0.0, 1.776, -2.831], [-1.538, 4.441, -2.831], [-3.077, 1.776, -2.831], [-1.538, 0.888, -2.204], [-3.077, -1.776, -2.204], [0.0, 3.553, -2.204], [-1.538, 0.888, -0.317], [-3.077, -1.776, -0.317], [0.0, 3.553, -0.317], [-3.077, 0.0, 0.314], [0.0, 0.0, 0.314], [-1.538, 2.664, 0.314], [-3.077, 0.0, 2.206], [0.0, 0.0, 2.206], [-1.538, 2.664, 2.206], [-1.538, 0.888, 2.831], [-3.077, -1.776, 2.831], [0.0, 3.553, 2.831], [-1.538, 0.89, 4.724], [-3.076, -1.776, 4.724], [-0.001, 3.554, 4.724], [0.002, 1.778, 5.346], [-1.54, 4.443, 5.346], [-3.078, 1.775, 5.346], [-3.077, 1.774, 7.244], [-4.612, -0.887, 7.243], [-1.54, 4.445, 7.245], [-1.538, 2.666, 7.847], [-4.615, 2.666, 7.861], [-3.077, 0.001, 7.878], [-1.539, 2.666, 9.749], [-4.616, 2.667, 9.767], [-3.078, 0.002, 9.8], [-3.059, 1.814, 10.42], [-0.042, 1.776, 10.421], [-1.515, 4.408, 10.422], [-3.072, -0.004, 12.369], [-4.611, 2.662, 12.597], [-1.538, 2.662, 13.513], [-3.07, -0.01, 15.193], [-4.605, 2.653, 15.98], [-1.529, 2.659, 16.99], [-3.072, -0.004, 18.334], [-4.608, 2.66, 19.222], [-1.532, 2.658, 20.367], [-3.071, -0.0, 21.522], [-4.612, 2.665, 22.412], [-1.531, 2.664, 23.733]]}, "structure_relaxed_in_r2scan": {"lattice_angstrom": [[0.0, 5.329, 0.0], [-4.615, -2.664, 0.0], [-1.529, -2.666, 40.213]], "species": ["Mg", "Mg", "La", "Mg", "Mg", "C", "C", "C", "Si", "Si", "Si", "C", "C", "C", "Si", "Si", "Si", "C", "C", "C", "Si", "Si", "Si", "C", "C", "C", "Si", "Si", "Si", "C", "C", "C", "Si", "Si", "Si", "C", "C", "C", "Si", "Si", "Si", "C", "C", "C", "Si", "Si", "Si", "C", "C", "C", "Si", "Si", "Si", "C", "C", "C", "Si", "Si", "Si", "Mg", "Mg", "La", "Mg", "Mg", "Mg", "La", "Mg", "Mg", "Mg", "La", "Mg"], "cartesian_positions_angstrom": [[-1.539, 2.668, -15.381], [-3.078, -0.003, -14.588], [-4.616, 2.668, -12.988], [-1.542, 2.667, -11.989], [-3.076, 0.003, -11.806], [-0.003, 3.547, -10.418], [-3.07, 3.552, -10.418], [-1.541, 0.894, -10.418], [-1.509, 4.448, -9.757], [-3.097, 1.798, -9.757], [-0.008, 1.748, -9.757], [-1.536, 4.442, -7.87], [-0.0, 1.774, -7.869], [-3.079, 1.777, -7.869], [-3.076, -0.0, -7.24], [-1.538, 2.664, -7.238], [0.0, -0.0, -7.231], [-3.077, -0.0, -5.346], [0.0, -0.0, -5.341], [-1.538, 2.664, -5.345], [0.0, 1.777, -4.718], [-1.539, 4.441, -4.718], [-3.076, 1.776, -4.718], [0.0, 1.776, -2.831], [-1.538, 4.441, -2.831], [-3.077, 1.776, -2.831], [-1.538, 0.888, -2.204], [-3.077, -1.776, -2.204], [0.0, 3.553, -2.204], [-1.538, 0.888, -0.317], [-3.077, -1.776, -0.317], [0.0, 3.553, -0.317], [-3.077, 0.0, 0.314], [0.0, 0.0, 0.314], [-1.538, 2.664, 0.314], [-3.077, 0.0, 2.206], [0.0, 0.0, 2.206], [-1.538, 2.664, 2.206], [-1.538, 0.888, 2.831], [-3.077, -1.776, 2.831], [0.0, 3.553, 2.831], [-1.538, 0.89, 4.718], [-3.076, -1.778, 4.718], [-0.002, 3.552, 4.719], [0.004, 1.776, 5.344], [-1.54, 4.444, 5.344], [-3.079, 1.773, 5.344], [-3.08, 1.771, 7.234], [-4.609, -0.888, 7.235], [-1.541, 4.446, 7.234], [-1.539, 2.665, 7.836], [-4.615, 2.664, 7.865], [-3.076, -0.0, 7.886], [-1.539, 2.664, 9.706], [-4.615, 2.664, 9.765], [-3.076, 0.0, 9.812], [-3.046, 1.827, 10.417], [-0.06, 1.777, 10.415], [-1.509, 4.39, 10.414], [-3.078, -0.011, 12.356], [-4.608, 2.661, 12.623], [-1.537, 2.656, 13.559], [-3.08, -0.013, 15.193], [-4.611, 2.657, 16.029], [-1.524, 2.675, 17.033], [-3.067, 0.004, 18.351], [-4.613, 2.66, 19.294], [-1.533, 2.663, 20.406], [-3.067, 0.001, 21.533], [-4.612, 2.659, 22.48], [-1.539, 2.654, 23.776]]}}], "run_times": ["structure search with the learned potential PET-MAD (71 atoms): 329 s on 16 vCPUs (AMD EPYC).", "r²SCAN relaxation in our DFT code (71 atoms): 104 s on 16 vCPUs (Intel Xeon).", "r²SCAN single point in our DFT code (71 atoms): 148 s on 16 vCPUs (Intel Xeon)."]}